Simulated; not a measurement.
{"material": "amorphous As₃₈Ge₂₆Se₃₆", "nominal_atomic_percent": {"As": 38.0, "Ge": 26.0, "Se": 36.0}, "how_its_cells_were_made": "A learned potential (a NEP) cooled 6 melts of about 100 atoms (starting temperature 1200 K) at 0.7 K/ps, under 0.3 GPa, and another, PET-MAD, annealed them. VASP, in r²SCAN+rVV10 without spin, then relaxed each glass's atoms and volume at 0 K. The melts were cooled under a load, which was chosen to bring six trial glasses near their measured densities. So fast a quench leaves more disorder than a real glass has, and the composition may really crystallise or unmix.", "cell": "Number 5 of 6. One cell's values scatter about the glass's.", "atoms_in_the_cell": {"As": 38, "Ge": 26, "Se": 36}, "structure": {"method": "A learned potential's quench, last relaxed in r²SCAN+rVV10 by our DFT code.", "cubic_cell_side_angstrom": 13.932, "positions_angstrom": {"As": [[2.32, 4.21, 10.65], [12.58, 2.39, 1.29], [11.04, 0.65, 6.72], [4.76, 8.85, 4.26], [1.65, 1.62, 13.58], [3.43, 2.61, 12.23], [4.68, 10.0, 0.91], [12.34, 9.52, 9.08], [11.06, 7.37, 5.87], [7.09, 8.14, 4.39], [3.39, 11.84, 10.48], [11.93, 1.59, 12.96], [6.08, 6.55, 1.38], [10.73, 12.34, 11.94], [1.83, 6.82, 13.8], [11.72, 12.28, 7.13], [3.29, 6.12, 11.92], [7.54, 8.46, 1.95], [13.91, 4.14, 11.25], [13.92, 5.17, 13.53], [9.9, 7.67, 1.64], [12.41, 13.16, 13.58], [8.04, 2.69, 6.68], [0.21, 9.73, 6.47], [9.56, 11.16, 1.98], [13.67, 7.49, 9.6], [11.53, 1.34, 9.06], [8.61, 0.27, 6.62], [0.1, 1.74, 11.68], [5.66, 11.88, 9.42], [0.91, 3.46, 1.09], [8.25, 13.4, 8.93], [9.95, 9.21, 9.43], [4.08, 7.88, 2.03], [4.44, 4.51, 13.44], [9.42, 1.16, 10.31], [0.55, 7.28, 7.13], [10.84, 11.59, 4.91]], "Ge": [[5.59, 1.07, 11.53], [8.67, 5.32, 9.39], [3.25, 13.62, 1.93], [1.42, 1.81, 5.5], [3.51, 13.53, 7.31], [11.78, 3.69, 8.21], [3.53, 6.9, 5.24], [11.79, 4.72, 1.13], [12.15, 9.44, 5.0], [1.16, 9.01, 12.8], [6.37, 4.12, 11.97], [4.88, 0.89, 4.31], [10.98, 13.14, 1.68], [6.81, 9.91, 11.92], [1.29, 11.09, 9.15], [10.12, 6.43, 3.76], [6.55, 5.88, 3.72], [9.26, 8.33, 7.23], [8.13, 2.92, 9.1], [13.62, 4.4, 6.32], [9.19, 11.18, 13.46], [9.65, 11.42, 8.22], [1.26, 8.72, 2.88], [2.46, 10.83, 0.16], [12.38, 10.65, 11.28], [8.47, 0.46, 3.52]], "Se": [[1.91, 3.46, 7.08], [0.18, 12.23, 11.0], [8.54, 4.6, 3.73], [5.77, 3.05, 9.83], [11.0, 5.49, 9.77], [4.46, 12.56, 3.87], [10.14, 3.88, 6.44], [5.0, 1.31, 6.65], [8.8, 8.92, 12.71], [1.42, 13.48, 6.24], [8.3, 10.39, 6.45], [9.8, 5.62, 0.28], [7.56, 6.06, 11.42], [13.26, 2.44, 4.76], [12.79, 9.14, 2.76], [2.81, 1.88, 3.48], [1.28, 12.07, 1.77], [12.35, 13.05, 3.65], [6.48, 1.93, 3.01], [7.2, 2.22, 13.05], [1.66, 8.82, 10.38], [12.23, 5.37, 3.33], [6.47, 9.61, 9.59], [2.93, 7.3, 7.55], [1.8, 10.15, 4.8], [12.74, 9.12, 13.08], [4.55, 11.4, 7.32], [4.88, 4.91, 5.1], [4.82, 8.91, 12.71], [7.05, 12.09, 12.79], [7.61, 6.63, 7.65], [3.48, 12.6, 12.72], [3.09, 0.16, 9.61], [9.58, 1.08, 1.36], [1.51, 6.48, 4.08], [7.54, 12.18, 2.69]]}}, "density": {"method": "The volume that VASP's r²SCAN+rVV10 gave after the learned potential's quench.", "known_error": "It was about 4% under the measured density in 32 chalcogenide glasses and films.", "g_per_cm3": 4.65}, "thermal_conductivity": {"method": "Calculated by the harmonic theory of Allen and Feldman, in r²SCAN+rVV10 without spin, by our plane-wave PAW DFT code. That relaxed the cell's atoms again at its volume, to 0.003 eV/Å, and found its force constants by perturbation theory, at 300 eV and Γ. They were interpolated to 4×4×4 wavevectors, with the long-ranged forces of the Born charges. A mode's diffusivity sums its couplings to the others by the heat flux, and we gave that sum's delta function a Gaussian's standard deviation of 0.46 meV, which is four spacings of the lower half of the modes. The modes have Bose–Einstein statistics, and the structure is frozen at every temperature. Anharmonicity, the long free paths of sound waves, any electrons' heat and a film's interfaces are left out.", "known_error": "It usually reads low, and it failed its check on changes. For about 35 chalcogenide glasses and films at room temperature, it gave a median of about 0.75 of the measured value, and 0.6 to 1.15 for eight in ten. Most bulk selenides read about 0.7, as did Ge₂Sb₂Te₅, the best-measured film, while one laboratory's films and two Te-rich glasses mostly read high. It followed the changes among bulk Ge–Ga–Se glasses, but among like tellurides it did worse than assuming none. Other temperatures are unchecked, and many such glasses soften or crystallise below 600 K.", "at_300_k_w_per_m_k": 0.174, "along_x_y_and_z_at_300_k_w_per_m_k": [0.213, 0.155, 0.156], "by_temperature_w_per_m_k": {"100 K": 0.155, "150 K": 0.166, "200 K": 0.171, "250 K": 0.173, "300 K": 0.174, "400 K": 0.176, "500 K": 0.176, "600 K": 0.177}}, "dielectric_response": {"method": "Perturbation theory in r²SCAN+rVV10 by our DFT code, on one shifted k-point, with the ions' part from the harmonic modes at Γ. One soft mode can dominate that part in a cell.", "known_error": "These weren't checked against measurements, and defect levels in a quenched cell's gap can inflate them. In 99 chalcogenide cells the electronic constant was a median 6% above that of a method in VASP, and the static one 9%. In this cell, the program warned that the k-points may be too few for this response.", "electronic_dielectric_constant": 10.7, "static_dielectric_constant": 14.9, "mean_born_charges_e": {"As": 0.05, "Ge": 2.12, "Se": -1.59}}, "run_times": ["r²SCAN+rVV10 relaxation, perturbation theory with a field and Allen–Feldman sums in our DFT code (100 atoms): 1,193 s on 16 vCPUs (AMD EPYC)."]}